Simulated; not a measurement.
{"formula": "Sr3Co2O5Cl2", "space_group": "Imm2", "property": "band gap", "method": {"name": "HSE06, without phonons or spin–orbit coupling", "program": "dft", "known_error": "In our tests on 44 magnetic insulators of 3d metals, HSE06 missed the measured gap, mostly an edge of absorption, by 0.7 eV on average, and was usually too wide."}, "notes": ["Whether the gap is direct is judged in the zone of the magnetic cell, which is twice as large as the crystal's primitive cell and folds its bands.", "Excitations within a partly filled d shell can absorb light far below this gap.", "The remaining notes are on the crystal's structure and ground state.", "r²SCAN+U can choose the wrong magnetic order, or give one to a crystal that really has none.", "With a U, an order of the d orbitals can distort a crystal far more than it really does."], "structure": {"cell": {"a": 4.075, "b": 23.987, "c": 3.76}, "sites": [["Sr", "2a", 0, 0, 0], ["Sr", "4d", 0, 0.1552, 0.0044], ["Co", "4d", 0, 0.4218, 0.0071], ["O", "2b", 0, 0.5, 0.973], ["O", "4d", 0, 0.0847, 0.5039], ["O", "4d", 0, 0.4076, 0.4985], ["Cl", "4d", 0, 0.2961, 0.0031]], "relaxed_in": "r²SCAN+U (U = 2.3 eV on Co)", "starting_structure": "a measured one from the Crystallography Open Database"}, "values": {"band_gap_eV": 2.65, "gap_type": "indirect", "least_direct_gap_eV": 2.85, "sizes_of_the_largest_moments_within_atomic_spheres_μB": {"Co": 2.92}}, "ground_state": {"method": "r²SCAN+U", "program": "dft", "energy_above_hull_meV_per_atom": 16, "band_gap_eV": 1.36, "magnetic_order": "antiferromagnetic"}, "notes_on_the_results": {"notes": ["The remaining notes are on the crystal's structure and ground state.", "The crystal's relaxation began in space group I4/mmm with 12 atoms in the primitive cell, and didn't keep that symmetry."]}, "run_times": {"this_property": ["HSE06 single point with band energies (24 atoms, 24 k-points, bands at 7 k-points, spin-polarised): 3.0 min on 16 vCPUs (AMD EPYC)."]}}